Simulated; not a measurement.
{"formula": "Rb2Na(O2)4", "space_group": "C2/m", "property": "magnetic ordering temperature, exchange couplings and magnons", "method": {"name": "r²SCAN linear response, with a classical Monte Carlo", "program": "The DFT code and UppASD 6.0.2", "known_error": "Our tests had too few crystals with such spins to give its error, but a weak ferromagnet's temperature can be over ten times too high."}, "notes": ["These values belong to the calculated collinear order, which may well not be the real one, and another order would have others.", "The spins are turned slightly, with all the electrons free to relax, and the energy is mapped on E = −Σ J e·e over pairs of unit vectors, so a positive J favours parallel spins.", "The response is on a k-mesh of 512 points, with 122 empty bands and a smearing of 0.1 eV.", "The Curie–Weiss temperature is much rougher than an ordering temperature, and can have the wrong sign where couplings compete.", "An element's sites are numbered as they come in the structure.", "The remaining notes are on the crystal's structure and ground state.", "The crystal's structure is within 0.1 Å of space group Immm.", "r²SCAN can give a metal moments that are too large, or that the real one lacks, and can choose the wrong order."], "caution": "Some of these results are doubtful; see the notes after them.", "structure": {"cell": {"a": 18.295, "b": 4.653, "c": 4.594, "beta": 104.62}, "sites": [["Rb", "4i", 0.3603, 0, 0.3579], ["Na", "2a", 0, 0, 0], ["O", "4i", 0.0376, 0, 0.5384], ["O", "4i", 0.4627, 0, 0.9582], ["O", "8j", 0.193, 0.1372, 0.2012]], "relaxed_in": "r²SCAN", "starting_structure": "a calculated one from the Alexandria database"}, "values": {"curie_temperature_K": null}, "ground_state": {"method": "r²SCAN", "program": "dft", "energy_above_hull_meV_per_atom": 0, "magnetic_order": "ferromagnetic", "kind_of_order_is_decided_in_this_method": false}, "notes_on_the_results": {"notes": ["None of the figures below is given as a value, since its spins lie on molecules or small clusters, whose atoms turn together, and the model takes each atom for a spin of its own.", "An oxide or a halide without a gap is often a false metal, whose couplings can be far from the real crystal's.", "In this calculation it is a metal. Its spins are O1 0.52, O2 0.56 and O3 0.71 μB, with what they induce around them.", "The chief couplings in meV, each with the first atom's number of such neighbours: O3–O3 +479.9 (1 at 1.28 Å), +12.6 (1 at 3.18 Å); O2–O2 +298.4 (1 at 1.32 Å); O1–O1 +264.2 (1 at 1.33 Å); O2–O3 +1.8 (2 at 3.23 Å); O1–O2 +1.1 (2 at 3.26 Å).", "All of one atom's couplings add up to: O1 +270, O2 +309, O3 +497 meV. The model fades them out between 7 and 14 Å, and each sum is of the faded ones, though the chief couplings are given whole.", "This order isn't quite stable in the model, but cooling it in UppASD finds nothing that is lower by a thousandth of its energy.", "In a classical Monte Carlo (UppASD) it is disordered even at a twenty-fifth of the 1920 K of mean field, so no ordering temperature or magnons are given. Its couplings of over a twentieth of the strongest join the spins only into small groups. The Curie–Weiss temperature is +1630 K.", "The remaining notes are on the crystal's structure and ground state.", "The crystal's relaxation moved far from the starting structure.", "The magnetic order is undecided, since the lowest states are too close to rank with confidence.", "The crystal's O₂ or O₃ groups have unpaired electrons, which r²SCAN spreads into a band. The superoxides of K, Rb and Cs are really insulators (Kováčik et al., 2012, arXiv:1206.1423), and this crystal may well be one too."]}, "run_times": {"this_property": ["r²SCAN single point (11 atoms, 72 k-points, spin-polarised, light settings): 8 s on 4 vCPUs (AMD EPYC).", "r²SCAN single point with exchange couplings (11 atoms, 512 k-points, spin-polarised): 1.7 h on 16 vCPUs (Intel Xeon).", "UppASD, classical Heisenberg Monte Carlo temperature scan with the model's ground state and spin waves (8 spins and 1,950 couplings per cell, supercells of some thousands of spins): 10 s on 16 vCPUs (AMD EPYC).", "Together these used 27 vCPU-hours."]}}